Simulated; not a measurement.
{"material": "amorphous SiO₂/largely crystalline HfO₂ with an oxide layer of 75% Rb and 25% Nb", "family": "dipole layers between amorphous silica and largely crystalline hafnia", "design": {"dopant": "Nb", "codopant": "Rb", "share": 75}, "added_cations_1e14_per_cm2": {"Nb": 1.81, "Rb": 5.44}, "method": "Learned potentials made this structure. NEP89 quenched the two films, and PET-MAD relaxed them, and then, with every mass set to 25 u, melted the middle of the stack at 5000 K, held it at 3200 K for 4.5 ps, cooled it to 1400 K in 9 ps and then to 100 K, and relaxed it. r²SCAN at 500 eV (PAW, Γ point, dipole correction) then relaxed it for up to 12 steps, towards 0.12 eV/Å. Atoms tagged 0 stayed where the potentials put them, and those tagged 2 moved as one body. The undoped stacks' and crystalline oxides' values were calculated beforehand in the DFT code, with the same PAW files. A threshold shift is the vacuum step of a blank, which is the same stack with a layer of HfO₂, less this stack's.", "check_against_measurements": "This method missed its check: for six elements, differences between mean shifts were 0.32 V off, where 0.25 was allowed and predicting no change gives 0.44. That supports a large change's direction, and not its size. The other quantities are unchecked. No measured shift was compared for Nb. No measured shift was compared for Rb.", "limits": "There is no silicon channel, gate metal or fixed charge, and the layer was put at the interface by hand. The potentials have no explicit long-range electrostatics. PET-MAD's energies favour large dipoles more than r²SCAN's do, so it probably exaggerates differences between layers. The slab's free faces can set its gap. The melt's height is fixed by an assumed volume for each oxide, which the added thickness mostly repeats.", "note": "This is one small glass. Its step scatters from glass to glass by 0.6 to 1.2 V, depending on the layer, so only the mean of many is a prediction. A state's shares are as the DFT code divides it among the atoms, and another division would give other shares.", "zero_of_the_shifts": "The blank only adds HfO₂ to HfO₂, which should shift nothing, yet its vacuum step lies 0.26 ± 0.05 V from that of the stack with no layer, for an unknown cause. So the zero of these shifts is unsure by about that much, and those from the blank were mostly more negative than the measured ones.", "threshold_shift_of_all_cells_V": {"mean": -1.664, "standard_error": 0.115, "cells": 126, "mean_from_the_stack_with_no_layer": -1.396}, "r2SCAN": {"vacuum_step_hafnia_less_silica_eV": -1.031, "slab_gap_eV": 2.981, "highest_filled_state_shares": {"O": 0.93, "Si": 0.04, "Hf": 0.0, "Rb": 0.03, "Nb": 0.0}, "lowest_empty_state_shares": {"O": 0.33, "Si": 0.0, "Hf": 0.07, "Rb": 0.0, "Nb": 0.6}, "threshold_shift_V": -0.794, "largest_force_left_eV_per_angstrom": 0.062, "dopants": {"Nb": {"effective_coordination_number": 4.75, "oxygen_bond_angstrom": 1.953, "share_of_its_oxygens_on_Si": 0.17, "share_of_its_oxygens_on_Hf": 0.75}, "Rb": {"effective_coordination_number": 6.14, "oxygen_bond_angstrom": 3.023, "share_of_its_oxygens_on_Si": 0.68, "share_of_its_oxygens_on_Hf": 0.32}}, "Si_O_Si_bridges": 46, "oxygens_on_one_Si": 5, "O_O_bonds": 0}, "structure_from_the_learned_potentials": {"cell_angstrom": [10.5, 10.5, 29.0], "elements": "O Si O O O O O O Si Si O O O Si O O O Si O O Si O O O Si Si O Si Si Si Si O O O O O O Si Si O Si O Si O O O O O Si Si O O O Si O O O Si O O Si O Si O O Si Si O O O O O Hf O O O Hf O O O O O O O O O Hf O Hf O O O O O O O Hf O O O O O Hf O Hf O O O Hf O Hf Hf Hf O O O Hf O Hf Hf O O O Hf Hf O Hf O Hf O O Hf O O O Hf O Hf Hf Hf O Hf O O O Rb O Nb O Rb O Rb Rb O Rb O Nb O O Rb", "tags": "1100001100011111010100011011000110001000100101011100010010010101011010002121112222112222121221221112211112122222121211112112212221221111121221111111111111111111", "positions_angstrom": [[0.263, 4.376, 11.72], [0.918, 1.046, 9.18], [7.84, 9.416, 5.525], [8.157, 5.403, 7.314], [1.144, 0.239, 5.772], [3.814, 4.537, 5.512], [7.449, 9.27, 10.008], [6.535, 1.058, 9.683], [5.002, 1.686, 6.047], [2.759, 5.348, 6.475], [5.724, 2.92, 5.301], [3.902, 1.247, 11.38], [4.642, 9.76, 9.865], [3.411, 10.346, 10.765], [8.058, 4.157, 11.868], [4.668, 7.596, 11.663], [7.448, 3.324, 8.823], [9.325, 5.08, 11.289], [1.737, 1.59, 7.894], [3.079, 9.423, 12.09], [8.158, 5.497, 5.686], [0.932, 2.723, 5.574], [3.029, 6.828, 5.893], [9.306, 4.96, 9.661], [8.483, 8.162, 11.021], [9.995, 9.21, 8.577], [9.832, 8.445, 9.984], [1.199, 3.0, 11.643], [6.322, 9.556, 6.091], [4.019, 7.942, 6.509], [8.679, 4.283, 8.364], [5.484, 3.091, 12.258], [9.425, 6.614, 11.717], [1.177, 5.092, 6.374], [6.14, 9.698, 7.709], [0.122, 8.522, 5.529], [1.008, 2.142, 12.939], [4.744, 5.787, 8.371], [5.435, 4.437, 5.756], [9.903, 0.354, 8.627], [6.635, 4.181, 12.719], [5.652, 0.36, 5.43], [0.051, 3.935, 6.151], [6.953, 3.99, 14.257], [9.838, 3.474, 7.546], [4.894, 3.125, 9.759], [8.956, 8.503, 7.565], [1.982, 0.022, 9.958], [3.972, 8.315, 12.951], [6.104, 2.417, 8.939], [4.578, 7.365, 7.945], [5.369, 8.294, 5.677], [9.338, 4.465, 5.198], [5.796, 6.556, 11.177], [8.583, 6.984, 5.286], [2.973, 9.179, 6.418], [0.637, 2.23, 10.25], [1.333, 9.26, 6.375], [5.412, 1.902, 7.592], [2.787, 3.552, 11.386], [9.041, 8.372, 5.943], [7.239, 7.03, 10.753], [1.845, 1.586, 6.274], [5.158, 5.75, 9.904], [5.596, 4.886, 7.318], [4.244, 2.811, 11.218], [6.211, 9.978, 9.324], [3.397, 1.702, 5.864], [8.589, 9.033, 12.334], [3.217, 5.222, 8.057], [0.969, 8.95, 7.932], [6.674, 5.241, 5.057], [6.484, 7.772, 23.517], [9.474, 7.815, 18.266], [10.44, 6.034, 23.89], [9.042, 4.224, 18.52], [8.077, 6.158, 18.626], [9.341, 2.418, 20.283], [2.382, 9.53, 23.937], [5.187, 9.522, 23.886], [2.7, 4.275, 22.113], [10.481, 4.286, 21.927], [4.36, 9.505, 20.059], [9.362, 6.091, 20.269], [2.382, 6.024, 23.931], [7.956, 0.776, 22.126], [6.482, 0.773, 23.513], [7.628, 9.526, 23.943], [0.123, 4.243, 19.786], [10.487, 0.777, 21.93], [8.152, 9.577, 16.46], [10.432, 2.537, 23.881], [2.706, 0.775, 22.122], [8.239, 5.887, 16.524], [5.237, 7.767, 21.928], [7.959, 7.78, 22.132], [2.867, 9.553, 18.405], [3.94, 4.205, 18.31], [5.386, 6.33, 15.694], [5.23, 4.272, 21.92], [2.376, 2.529, 23.932], [1.484, 9.57, 20.067], [5.363, 0.934, 19.795], [9.393, 9.544, 20.229], [2.713, 2.544, 18.67], [10.489, 7.791, 21.937], [4.162, 0.963, 18.224], [7.953, 4.281, 22.12], [3.82, 6.024, 22.403], [7.623, 2.526, 23.932], [9.071, 6.03, 22.416], [1.232, 4.278, 23.51], [2.7, 5.948, 18.4], [5.236, 0.768, 21.925], [1.676, 0.763, 18.181], [5.185, 6.018, 23.882], [5.363, 7.591, 19.784], [1.316, 5.957, 19.915], [0.316, 7.817, 19.822], [6.755, 4.74, 16.143], [5.181, 2.525, 23.879], [6.535, 2.679, 19.74], [4.006, 6.008, 20.235], [1.238, 7.78, 23.52], [1.233, 0.779, 23.515], [6.383, 5.022, 18.102], [3.822, 9.525, 22.409], [7.628, 6.023, 23.941], [9.066, 2.53, 22.407], [7.27, 2.845, 16.791], [10.438, 9.538, 23.901], [3.817, 2.526, 22.402], [4.044, 2.542, 20.29], [4.242, 7.452, 18.132], [6.985, 0.344, 18.788], [8.106, 2.343, 18.496], [9.444, 0.759, 18.203], [6.478, 4.274, 23.508], [0.252, 0.717, 19.817], [9.075, 9.53, 22.421], [2.707, 7.778, 22.125], [5.389, 4.39, 19.762], [1.345, 2.508, 20.114], [1.72, 7.85, 18.315], [5.922, 5.603, 12.47], [1.669, 6.825, 10.494], [6.988, 8.1, 18.7], [8.359, 9.483, 18.196], [6.626, 6.034, 20.226], [5.787, 0.558, 15.69], [4.936, 8.783, 14.142], [8.643, 1.094, 11.61], [1.153, 10.341, 14.345], [1.432, 4.124, 18.122], [0.662, 4.811, 14.855], [3.341, 9.162, 16.422], [3.88, 7.454, 15.674], [2.631, 6.232, 16.314], [2.959, 7.372, 13.851], [7.651, 7.75, 14.406]]}, "structure_after_r2SCAN": {"cell_angstrom": [10.5, 10.5, 29.0], "elements": "O Si O O O O O O Si Si O O O Si O O O Si O O Si O O O Si Si O Si Si Si Si O O O O O O Si Si O Si O Si O O O O O Si Si O O O Si O O O Si O O Si O Si O O Si Si O O O O O Hf O O O Hf O O O O O O O O O Hf O Hf O O O O O O O Hf O O O O O Hf O Hf O O O Hf O Hf Hf Hf O O O Hf O Hf Hf O O O Hf Hf O Hf O Hf O O Hf O O O Hf O Hf Hf Hf O Hf O O O Rb O Nb O Rb O Rb Rb O Rb O Nb O O Rb", "tags": "1100001100011111010100011011000110001000100101011100010010010101011010002121112222112222121221221112211112122222121211112112212221221111121221111111111111111111", "positions_angstrom": [[0.205, 4.35, 11.732], [0.894, 1.063, 9.168], [7.84, 9.416, 5.525], [8.157, 5.403, 7.314], [1.144, 0.239, 5.772], [3.814, 4.537, 5.512], [7.45, 9.317, 10.029], [6.517, 1.079, 9.687], [5.002, 1.686, 6.047], [2.759, 5.348, 6.475], [5.724, 2.92, 5.301], [3.901, 1.248, 11.363], [4.629, 9.782, 9.825], [3.396, 10.361, 10.725], [8.002, 4.162, 11.704], [4.644, 7.592, 11.576], [7.448, 3.324, 8.823], [9.308, 5.083, 11.249], [1.737, 1.59, 7.894], [3.05, 9.414, 12.018], [8.158, 5.497, 5.686], [0.932, 2.723, 5.574], [3.029, 6.828, 5.893], [9.339, 4.996, 9.623], [8.499, 8.179, 11.015], [9.995, 9.21, 8.577], [9.835, 8.433, 9.975], [1.135, 2.974, 11.622], [6.322, 9.556, 6.091], [4.019, 7.942, 6.509], [8.679, 4.283, 8.364], [5.418, 3.148, 12.188], [9.388, 6.61, 11.704], [1.177, 5.092, 6.374], [6.14, 9.698, 7.709], [0.122, 8.522, 5.529], [0.917, 2.038, 12.854], [4.744, 5.787, 8.371], [5.435, 4.437, 5.756], [9.903, 0.354, 8.627], [6.622, 4.181, 12.604], [5.652, 0.36, 5.43], [0.051, 3.935, 6.151], [7.033, 3.885, 14.096], [9.838, 3.474, 7.546], [4.843, 3.128, 9.712], [8.956, 8.503, 7.565], [1.958, 0.053, 9.949], [3.89, 8.26, 12.862], [6.089, 2.432, 8.935], [4.578, 7.365, 7.945], [5.369, 8.294, 5.677], [9.338, 4.465, 5.198], [5.801, 6.572, 11.141], [8.583, 6.984, 5.286], [2.973, 9.179, 6.418], [0.58, 2.265, 10.199], [1.333, 9.26, 6.375], [5.412, 1.902, 7.592], [2.718, 3.529, 11.349], [9.041, 8.372, 5.943], [7.232, 7.086, 10.724], [1.845, 1.586, 6.274], [5.199, 5.722, 9.886], [5.596, 4.886, 7.318], [4.183, 2.818, 11.168], [6.206, 9.999, 9.321], [3.397, 1.702, 5.864], [8.666, 9.053, 12.325], [3.217, 5.222, 8.057], [0.969, 8.95, 7.932], [6.674, 5.241, 5.057], [6.239, 7.662, 23.236], [9.246, 7.719, 17.987], [10.195, 5.924, 23.61], [8.816, 4.103, 18.238], [7.834, 6.06, 18.384], [9.095, 2.308, 20.009], [2.137, 9.42, 23.657], [4.942, 9.411, 23.606], [2.456, 4.164, 21.833], [10.236, 4.175, 21.646], [4.107, 9.383, 19.754], [9.12, 5.985, 19.993], [2.138, 5.914, 23.651], [7.712, 0.665, 21.845], [6.238, 0.663, 23.233], [7.384, 9.416, 23.662], [-0.119, 4.131, 19.511], [10.242, 0.667, 21.649], [7.871, 9.496, 16.199], [10.188, 2.427, 23.6], [2.461, 0.665, 21.842], [8.011, 5.786, 16.3], [4.992, 7.657, 21.648], [7.714, 7.67, 21.852], [2.602, 9.5, 18.134], [3.705, 4.081, 18.025], [5.138, 6.109, 15.45], [4.985, 4.161, 21.64], [2.132, 2.419, 23.652], [1.224, 9.482, 19.797], [5.114, 0.824, 19.521], [9.139, 9.438, 19.947], [2.467, 2.438, 18.398], [10.244, 7.681, 21.657], [3.911, 0.867, 17.952], [7.708, 4.171, 21.84], [3.576, 5.914, 22.123], [7.379, 2.416, 23.651], [8.826, 5.92, 22.136], [0.988, 4.168, 23.229], [2.456, 5.821, 18.13], [4.991, 0.658, 21.645], [1.409, 0.674, 17.909], [4.941, 5.907, 23.602], [5.11, 7.472, 19.489], [1.065, 5.838, 19.639], [0.083, 7.71, 19.55], [6.533, 4.63, 15.922], [4.937, 2.415, 23.598], [6.279, 2.561, 19.482], [3.752, 5.904, 19.944], [0.994, 7.67, 23.24], [0.988, 0.668, 23.234], [6.166, 4.888, 17.872], [3.577, 9.415, 22.128], [7.384, 5.912, 23.66], [8.821, 2.42, 22.126], [6.978, 2.704, 16.562], [10.194, 9.428, 23.62], [3.572, 2.415, 22.122], [3.791, 2.432, 20.013], [4.068, 7.249, 17.776], [6.736, 0.225, 18.544], [7.848, 2.229, 18.242], [9.189, 0.651, 17.929], [6.234, 4.164, 23.228], [-0.002, 0.623, 19.543], [8.83, 9.42, 22.14], [2.462, 7.667, 21.844], [5.138, 4.272, 19.495], [1.104, 2.407, 19.842], [1.529, 7.739, 18.093], [5.953, 5.638, 12.447], [1.685, 6.723, 10.606], [6.75, 7.989, 18.439], [8.113, 9.38, 17.928], [6.369, 5.935, 19.971], [5.462, 0.504, 15.463], [4.838, 8.65, 14.086], [8.574, 1.145, 11.611], [0.638, 9.86, 13.758], [1.184, 4.015, 17.843], [0.066, 4.459, 15.117], [3.082, 9.043, 16.203], [3.673, 7.312, 15.525], [2.355, 6.116, 16.054], [2.817, 7.306, 13.64], [7.495, 7.639, 14.238]]}, "run_times": ["melt and quench of 2 cells with the learned potential PET-MAD, 64 runs (160 atoms): 2,134 to 6,205 s each on 4 vCPUs (AMD EPYC, Intel Xeon).", "r²SCAN relaxation, 126 runs (160 atoms): 122 to 906 s each on 16 vCPUs (AMD EPYC, Intel Xeon).", "HSE06 single point, 4 runs (160 atoms): 405 to 897 s each on 16 vCPUs (AMD EPYC, Intel Xeon)."]}